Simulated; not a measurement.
{"formula": "NdNiGa2", "space_group": "Cmmm", "property": "surface energy and work function", "of": {"face": "(1 3 1)", "termination": "Ni, with Ga at 0.41 Å beneath it as cut"}, "method": {"name": "r²SCAN on a slab", "program": "our DFT code", "known_error": "In our r²SCAN tests, work functions were 0.2 eV too low on average and up to 0.7 (37 faces of 16 crystals), and five elements' mean surface energies within 21% of measurement; compounds' are untested."}, "notes": ["The slab has no spin, so any moment that Ni would take up at the face is left out.", "The surface stress is rough: in our test on one face of a metal, it went from 0.8 to 1.9 N/m with the mesh and the thickness.", "The cut breaks 17.4 Nd–Ga (3.17 to 3.32 Å), 7.0 Nd–Ni (3.19 Å), 7.0 Ni–Ga (2.43 to 2.44 Å), 5.2 Ga–Ga (2.52 to 2.95 Å) and 1.7 Ni–Ni (2.52 Å) bonds per nm², for the two new faces together.", "The slab is bare and stoichiometric. A learned potential (PET-OMat) chose its cut and starting positions, from which r²SCAN relaxed it. A reconstruction may have been missed, and no other thickness was tried.", "The remaining notes are on the crystal's structure and ground state.", "Nd is calculated as trivalent, with its 4f electrons held in the core, so their moment and levels are left out. Its PAW file is pslibrary's, regenerated with an added f projector that was set by agreement with VASP."], "caution": "The crystal's structure or ground state is in some doubt; see the notes after the results.", "values": {"surface_energy_J_per_m2": 1.27, "work_function_eV": 3.78, "tensile_surface_stress_averaged_over_directions_N_per_m": 0.5, "outer_atoms_move_out_from_slab_middle_A": {"Ni": -0.45}}, "structure": {"cell": {"a": 4.175, "b": 17.401, "c": 4.158}, "sites": [["Nd", "4i", 0, 0.358, 0], ["Ni", "4j", 0, 0.0724, 0.5], ["Ga", "2a", 0, 0, 0], ["Ga", "2c", 0.5, 0, 0.5], ["Ga", "4j", 0, 0.2092, 0.5]], "relaxed_in": "r²SCAN", "starting_structure": "a measured one from the Crystallography Open Database", "slab": {"atoms": 32, "thickness_A": 10.5, "surface_cell": {"a": 5.89, "b": 9.87, "gamma": 81.5}}}, "ground_state": {"method": "r²SCAN", "program": "our DFT code", "energy_above_hull_meV_per_atom": 0, "magnetic_order_without_4f_moments": "none"}, "notes_on_the_results": {"notes": ["The remaining notes are on the crystal's structure and ground state.", "Learned potentials relaxed some other structures of this formula and put them higher, and DFT didn't calculate them, so one may still be lower."]}, "run_times": {"this_property": ["The learned potential PET-OMat, first guess at the structure, which DFT may not use (8 atoms): 13 s on 4 vCPUs (AMD EPYC).", "The learned potential PET-OMat, screening and relaxations of candidate slabs, 3 runs (at most 112 atoms): from 41 s (1 face) to 4.3 min (14 faces) on 16 vCPUs (AMD EPYC), summing to 5.8 min.", "Our DFT code, r²SCAN relaxation in a fixed cell, 3 runs (cell with vacuum): from 27 s (16 atoms, 81 k-points, 4 steps) to 96 s (32 atoms, 28 k-points, 7 steps) on 16 vCPUs (Intel Xeon), summing to 3.3 min.", "Our DFT code, r²SCAN single point, 6 runs: from 20 s (8 atoms, 1,352 k-points) to 2.3 min (40 atoms, 52 k-points, cell with vacuum) on 16 vCPUs, summing to 6.3 min.", "Together these used 4.1 vCPU-hours.", "These runs were for 3 cuts of its faces together."]}}